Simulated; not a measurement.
{"formula": "La4In5Ge2", "space_group": "P2/m", "property": "Bader charges", "method": {"name": "r²SCAN, with Bader's analysis of the density", "program": "our DFT code", "known_error": "In our tests on over 100 crystals, our DFT code's and VASP's mean charges of an element differed by 0.01 e in the median, and by about 0.3 e at most, in perchlorates, where our DFT code's match a calculation with all the electrons."}, "notes": ["Sites are numbered by element in the order of the structure's list, and are given only where an element's atoms differ by 0.05 e or more.", "A Bader charge is not an oxidation state: in a salt it's usually smaller, and in an alloy it also counts how the atoms share the space.", "Our own script averages the atoms' charges, and gives any maximum of the density on a bond between two like atoms of a non-metal or metalloid to those atoms.", "Electrons between the atoms, as in an electride, count as an atom's unless the density has a maximum there."], "values": {"mean_charges_e": {"La": 1.38, "In": -0.66, "Ge": -1.1}, "charges_of_unlike_sites_e": {"In1": -0.58, "In2": -0.65, "In3": -0.71}, "mean_basin_volumes_Å3": {"La": 25.5, "In": 31.9, "Ge": 26.4}}, "structure": {"cell": {"a": 7.661, "b": 4.633, "c": 8.865, "beta": 92.08}, "sites": [["La", "2m", 0.2646, 0, 0.595], ["La", "2m", 0.2903, 0, 0.1413], ["In", "1b", 0, 0.5, 0], ["In", "2n", 0.0508, 0.5, 0.3384], ["In", "2n", 0.3648, 0.5, 0.8715], ["Ge", "2n", 0.4197, 0.5, 0.3742]], "relaxed_in": "r²SCAN", "starting_structure": "a calculated one from the Alexandria database"}, "ground_state": {"method": "r²SCAN", "program": "our DFT code", "energy_above_hull_meV_per_atom": 68, "magnetic_order": "none"}, "run_times": {"this_property": ["Our DFT code, r²SCAN single point with Bader charges (11 atoms, 280 k-points): 25 s on 16 vCPUs (Intel Xeon)."]}}